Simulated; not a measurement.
{"formula": "La3Ru2Ge4", "space_group": "C2/m", "property": "relaxed structure and formation energy", "method": {"name": "r²SCAN", "program": "dft", "known_error": "On alloys and other crystals with few anions or none in our tests, it missed measured formation enthalpies by 0.05 eV per atom and volumes by 1.5% on average. Its competing phases and elements may have used any of our builds. Put on one zero, their energies agreed within 0.13 meV per atom in nine of ten, but about one magnetic run in fifty ended in another state."}, "notes": ["A learned potential took the relaxation's first steps, and DFT finished it. No distortion of lower symmetry was looked for, except any that an order of spins or orbitals brings, so the crystal may be unstable against one.", "The hull is built from a list of measured and predicted phases of these elements, in the same method. Most of those were relaxed by a learned potential and then loosely by DFT, which in a few left the potential's cell as it was.", "In our tests the cohesive energies of 22 transition metals missed by 0.4 eV per atom on average, and a compound carries its elements' errors in proportion.", "The states at the Fermi level are averaged over about 0.1 eV.", "A label such as La1 counts that element's sites, in the structure's order.", "The formation energy is relative to double hcp La, hcp Ru and diamond Ge.", "Our list of phases has no other structure of this formula, so none was compared."], "values": {"formation_energy_eV_per_atom": -0.785, "energy_above_hull_meV_per_atom": 43, "cohesive_energy_eV_per_atom": 5.22, "band_gap_eV": 0.0, "states_at_fermi_level_per_eV_per_atom": 0.54, "unenhanced_sommerfeld_coefficient_mJ_per_K2_per_mol_of_atoms": 1.27, "density_g_per_cm3": 7.49, "volume_Å3_per_atom": 22.41, "magnetic_order": "none", "dimensions_of_bonding": 3, "is_polar": false, "nearest_neighbours_Å": {"Ru–Ge": 2.45, "La–Ge": 3.11}, "neighbours": {"La1": "8 Ge (4 at 3.18, 2 at 3.20 and 2 at 3.59 Å), 4 Ru at 3.85 Å and 4 La at 3.93 Å", "La2": "8 Ge at 3.11 to 3.47 Å, 4 Ru (1 at 3.22, 2 at 3.23 and 1 at 3.43 Å) and 3 La (1 at 3.50 and 2 at 3.93 Å)", "Ru": "4 Ge (3 at 2.45 and 1 at 2.49 Å), 2 Ru at 3.16 Å and 4 La (1 at 3.22, 2 at 3.23 and 1 at 3.43 Å)", "Ge1": "3 Ru (2 at 2.45 and 1 at 2.49 Å) and 6 La at 3.20 to 3.47 Å", "Ge2": "1 Ru at 2.45 Å, 2 Ge at 2.87 Å and 6 La (5 at 3.11 to 3.18 and 1 at 3.59 Å)"}, "lowest_mixture_of_other_formulas": [{"formula": "LaRu2Ge2", "space_group": "I4/mmm", "share_of_atoms": 0.556, "formation_energy_eV_per_atom": -0.738, "structure_is_from": "the Materials Project"}, {"formula": "LaGe", "space_group": "Cmcm", "share_of_atoms": 0.444, "formation_energy_eV_per_atom": -0.942, "structure_is_from": "the Materials Project"}], "energy_above_that_mixture_meV_per_atom": 43}, "structure": {"cell": {"a": 11.475, "b": 4.377, "c": 8.477, "beta": 108.65}, "sites": [["La", "2a", 0, 0, 0], ["La", "4i", 0.3847, 0, 0.3063], ["Ru", "4i", 0.3056, 0, 0.6376], ["Ge", "4i", 0.1107, 0, 0.3979], ["Ge", "4i", 0.2882, 0, 0.9188]], "relaxed_in": "r²SCAN", "before_relaxation": {"source": "a calculated one, made by putting other elements into a structure from the Materials Project or the Crystallography Open Database and relaxing it with the learned potential PET-OMat", "space_group": "C2/m", "cell": {"a": 11.337, "b": 4.438, "c": 8.48, "beta": 108.27}, "sites": [["La", "2a", 0, 0, 0], ["La", "4i", 0.3838, 0, 0.3039], ["Ru", "4i", 0.3083, 0, 0.6363], ["Ge", "4i", 0.1075, 0, 0.3997], ["Ge", "4i", 0.2877, 0, 0.9188]]}}, "notes_on_the_results": {"notes": ["The relaxed crystal is itself among the listed phases, one built by analogy.", "No lower state came from starting with parallel or opposed spins."]}, "run_times": {"relaxation_and_ground_state": ["The learned potential PET-MAD, first guess at the structure, which DFT may not use (9 atoms): 15 s on 4 vCPUs (AMD EPYC).", "r²SCAN single point, 4 runs (9 atoms): from 13 s (192 k-points, light settings) to 19 s (60 k-points, spin-polarised) on 4 vCPUs (AMD EPYC), summing to 63 s.", "r²SCAN single point, 9 runs: from 10 s (9 atoms, 192 k-points, spin-polarised, light settings) to 17 s (18 atoms, 96 k-points, spin-polarised, light settings) on 16 vCPUs (AMD EPYC), summing to 2.0 min.", "r²SCAN relaxation (9 atoms, 240 k-points, 6 steps): 17 s on 16 vCPUs (AMD EPYC).", "r²SCAN single point with band energies (9 atoms, 240 k-points, bands at 314 k-points): 18 s on 16 vCPUs (AMD EPYC).", "Together these used 46 vCPU-minutes."]}}